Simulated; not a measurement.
{"formula": "NaSnMoF6", "space_group": "P-31c", "property": "band gap", "method": {"name": "HSE06, without phonons or spin–orbit coupling", "program": "dft", "known_error": "In our one test on a magnet of a 4d or 5d metal HSE06's gap was about 2 eV wider than the measured one, and in 44 magnetic insulators of 3d metals it missed by 0.7 eV on average."}, "notes": ["The least direct gap is taken within one spin.", "HSE06's band edges were sought on its k-mesh, at points where the ground state's bands lie at or near their edges, and where its own levels pointed to a narrower gap. So a place that symmetry doesn't fix is usually taken from those bands, and is only rough.", "Excitations within a partly filled d shell can absorb light far below this gap.", "Spin–orbit coupling, which is left out, may change this gap.", "An atomic sphere holds only a third to three quarters of a 4d or 5d ion's spin.", "Coordinates of k are in the reciprocal axes of the conventional cell.", "The remaining notes are on the crystal's structure and ground state.", "The gap in r²SCAN+U may be too narrow, but a U on Mo or W can also open a gap in a crystal that is really a metal.", "r²SCAN+U can choose the wrong magnetic order, or give one to a crystal that really has none."], "caution": "The crystal's structure or ground state is in some doubt; see the notes after the results.", "values": {"band_gap_eV": 3.75, "gap_type": "indirect", "valence_top_at": "near k = (0.67, −0.33, 0.29)", "conduction_bottom_at": "M", "least_direct_gap_eV": 3.88, "least_direct_gap_at": "M", "band_gap_with_spin_orbit_eV": null, "sizes_of_the_largest_moments_within_atomic_spheres_μB": {"Mo": 1.76}}, "structure": {"cell": {"a": 5.719, "c": 9.827}, "sites": [["Na", "2c", "1/3", "2/3", 0.25], ["Sn", "2b", 0, 0, 0], ["Mo", "2d", "2/3", "1/3", 0.25], ["F", "12i", 0.027, 0.3637, 0.636]], "relaxed_in": "r²SCAN+U (U = 2.7 eV on Mo)", "starting_structure": "a calculated one from the Alexandria database"}, "ground_state": {"method": "r²SCAN+U", "program": "dft", "energy_above_hull_meV_per_atom": 53, "band_gap_eV": 3.59, "band_gap_with_spin_orbit_eV": 3.54, "magnetic_order": "ferromagnetic", "kind_of_order_is_decided_in_this_method": false}, "notes_on_the_results": {"notes": ["Both edges belong to the majority spin.", "HSE06 with spin–orbit coupling isn't set up here for magnets. The change that the coupling makes in r²SCAN+U would leave a gap of 3.71 eV, but what it does to this partly filled shell there needn't hold in HSE06.", "The remaining notes are on the crystal's structure and ground state.", "The magnetic order is undecided, since the lowest states are too close to rank with confidence.", "The gap depends on the order: in r²SCAN+U and on the same k-points, another state, with opposed spins and no net moment, has a gap that is 0.26 eV wider."]}, "run_times": {"this_property": ["HSE06 single point with band energies (18 atoms, 32 k-points, bands at 2 k-points, spin-polarised): 68 s on 16 vCPUs (Intel Xeon).", "PBEsol+U single point (18 atoms, 12 k-points, spin-polarised): 7 s on 4 vCPUs (Intel Xeon).", "HSE06 single point (18 atoms, 32 k-points, spin-polarised): 46 s on 16 vCPUs (Intel Xeon).", "Together these used 31 vCPU-minutes."]}}